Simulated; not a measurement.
{"formula": "LaBi2O4Cl", "space_group": "P4/mmm", "property": "orbital make-up of the electronic states", "method": {"name": "r²SCAN, with Löwdin's projections of the states", "program": "our DFT code", "known_error": "In our tests on 61 crystals, our DFT code and VASP agreed within 0.05 eV on a centre and 1 point on a share nine times in ten, but another choice of orbitals often changes a share by 10 to 60% of itself, and typically moves a centre by 0.1 eV, or by 0.3 for an early metal's d and 0.7 for a metal's p."}, "notes": ["Our DFT code projects the states on free atoms' orbitals, made orthogonal by Löwdin's method, and our own script averages over energy, so counts and shares are approximate.", "A shell's centre is the mean energy of the middle 80% of its filled states, over all its element's atoms, and its marks are the means around their 10% and 90% points. Its count includes its share of the bonds, so a formally empty shell has one too.", "What a shell has below the lowest energy that is counted, as in the 2s bands of N, O and F, is left out, so its count can be short.", "Energies are from the valence-band top, and states are counted down to −12 eV, or −17 for Bi 6s. A shell may have gaps between its marks, so its centre is a mean and needn't be a level. Weight in a distant band can pull a mark far out, and the centre too.", "The shares of the highest filled and the lowest empty state are means over any states that are degenerate with them. Those within 0.3 eV can differ, since a flatter band nearby can outweigh that state.", "The rest of the states lies in shells that aren't named, such as most elements' outer s, or in no orbital, as between the atoms. Most metals' empty p shells aren't projected on, so their neighbours' counts and shares take in part of that weight.", "The d shell of La is wide enough to take in part of the neighbours' states, so its weight in the filled states can be too high.", "The f shell of La is empty in the free atom, so its count is mixed in from other states, and its weight in the filled states depends much on the projection.", "These states are calculated without spin–orbit coupling, which would split Bi 6p.", "The remaining notes are on the crystal's structure and ground state.", "The gap in r²SCAN is typically 20 to 30% too narrow, by our tests.", "With spin–orbit coupling a gap in r²SCAN is usually too narrow, so it needn't be nearer the real one than the gap without."], "structure": {"cell": {"a": 3.953, "c": 9.157}, "sites": [["La", "1a", 0, 0, 0], ["Bi", "2h", 0.5, 0.5, 0.2828], ["O", "4i", 0, 0.5, 0.1662], ["Cl", "1b", 0, 0, 0.5]], "relaxed_in": "r²SCAN", "starting_structure": "a calculated one from the Materials Project"}, "values": {"filled_shells": {"La 5d": {"electrons_per_atom": 1.1, "centre_eV": -2.46, "lower_mark_eV": -4.2, "upper_mark_eV": -0.9}, "La 4f": {"electrons_per_atom": 0.2, "centre_eV": -1.22, "lower_mark_eV": -3.4, "upper_mark_eV": -0.4}, "Bi 6s": {"electrons_per_atom": 1.7, "centre_eV": -8.13, "lower_mark_eV": -9.8, "upper_mark_eV": -1.2}, "Bi 6p": {"electrons_per_atom": 1.4, "centre_eV": -3.13, "lower_mark_eV": -4.1, "upper_mark_eV": -1.1}, "O 2p": {"electrons_per_atom": 4.9, "centre_eV": -1.86, "lower_mark_eV": -4.3, "upper_mark_eV": -0.5}, "Cl 3p": {"electrons_per_atom": 5.6, "centre_eV": -1.62, "lower_mark_eV": -3.2, "upper_mark_eV": -0.9}}, "shares_within_0.3_eV_of_the_valence_band_top_percent": {"O 2p": 62, "Cl 3p": 15, "Bi 6s": 12, "Bi 6p": 7, "La 4f": 1, "La 5d": 1, "the rest": 2}, "shares_within_0.3_eV_of_the_conduction_band_bottom_percent": {"Bi 6p": 74, "O 2p": 4, "Bi 6s": 3, "La 5d": 3, "Cl 3p": 2, "the rest": 15}, "shares_of_the_highest_filled_state_percent": {"O 2p": 48, "Cl 3p": 29, "Bi 6s": 13, "Bi 6p": 9, "La 5d": 1, "the rest": 1}, "shares_of_the_lowest_empty_state_percent": {"Bi 6p": 77, "Bi 6s": 3, "La 5d": 3, "O 2p": 1, "the rest": 15}}, "ground_state": {"method": "r²SCAN", "program": "our DFT code", "energy_above_hull_meV_per_atom": 0, "magnetic_order": "none"}, "run_times": {"this_property": ["Our DFT code, r²SCAN single point with density of states (8 atoms, 147 k-points, 1,176-point k-mesh for the density of states): 6 s on 16 vCPUs (Intel Xeon)."]}}